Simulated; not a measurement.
{"formula": "Sr2FeTeO6", "space_group": "P-1", "property": "Bader charges", "method": {"name": "r²SCAN+U (U = 2.5 eV on Fe), with Bader's analysis of the density", "program": "our DFT code", "known_error": "In our tests on over 100 crystals, our DFT code's and VASP's mean charges of an element differed by 0.01 e in the median, and by about 0.3 e at most, in perchlorates, where our DFT code's match a calculation with all the electrons."}, "notes": ["A Bader charge is not an oxidation state: in a salt it's usually smaller, and in an alloy it also counts how the atoms share the space.", "Our own script averages the atoms' charges, and gives any maximum of the density on a bond between two like atoms of a non-metal or metalloid to those atoms.", "The values leave out spin–orbit coupling.", "The remaining notes are on the crystal's structure and ground state.", "In our tests on oxides, the gap in r²SCAN with a U missed measured ones by 0.5 eV on average, and was about as often too wide as too narrow.", "r²SCAN+U can choose the wrong magnetic order, or give one to a crystal that really has none.", "With a U, an order of the d orbitals can distort a crystal far more than it really does."], "values": {"mean_charges_e": {"Sr": 1.64, "Fe": 1.52, "Te": 3.4, "O": -1.37}, "mean_basin_volumes_Å3": {"Sr": 16.0, "Fe": 9.1, "Te": 8.2, "O": 13.1}}, "structure": {"cell": {"a": 5.616, "b": 5.631, "c": 5.638, "alpha": 91.07, "beta": 119.08, "gamma": 119.17}, "sites": [["Sr", "2i", 0.4926, 0.2453, 0.7454], ["Fe", "1a", 0, 0, 0], ["Te", "1g", 0, 0.5, 0.5], ["O", "2i", 0.0039, 0.2304, 0.2858], ["O", "2i", 0.0746, 0.3272, 0.7965], ["O", "2i", 0.47, 0.7722, 0.6949]], "relaxed_in": "r²SCAN+U (U = 2.5 eV on Fe)", "starting_structure": "a calculated one from the Alexandria database"}, "ground_state": {"method": "r²SCAN+U", "program": "our DFT code", "energy_above_hull_meV_per_atom": 18, "magnetic_order": "antiferromagnetic"}, "notes_on_the_results": {"notes": ["The remaining notes are on the crystal's structure and ground state.", "The crystal's relaxation began in space group C2/m with 10 atoms in the primitive cell, and didn't keep that symmetry."]}, "run_times": {"this_property": ["Our DFT code, r²SCAN+U single point with Bader charges (20 atoms, 192 k-points, spin-polarised): 61 s on 16 vCPUs (AMD EPYC)."]}}